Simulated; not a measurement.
{"material": "amorphous SiO₂/largely crystalline HfO₂ with an oxide layer of Na", "family": "dipole layers between amorphous silica and largely crystalline hafnia", "design": {"dopant": "Na", "codopant": null, "share": 50}, "added_cations_1e14_per_cm2": {"Na": 7.26}, "method": "Learned potentials made this structure. NEP89 quenched the two films, and PET-MAD relaxed them, and then, with every mass set to 25 u, melted the middle of the stack at 5000 K, held it at 3200 K for 4.5 ps, cooled it to 1400 K in 9 ps and then to 100 K, and relaxed it. r²SCAN at 500 eV (PAW, Γ point, dipole correction) then relaxed it for up to 12 steps, towards 0.12 eV/Å. Atoms tagged 0 stayed where the potentials put them, and those tagged 2 moved as one body. The undoped stacks' and crystalline oxides' values were calculated beforehand in the DFT code, with the same PAW files. A threshold shift is the vacuum step of a blank, which is the same stack with a layer of HfO₂, less this stack's.", "check_against_measurements": "This method missed its check: for six elements, differences between mean shifts were 0.32 V off, where 0.25 was allowed and predicting no change gives 0.44. That supports a large change's direction, and not its size. The other quantities are unchecked. No measured shift was compared for Na.", "limits": "There is no silicon channel, gate metal or fixed charge, and the layer was put at the interface by hand. The potentials have no explicit long-range electrostatics. PET-MAD's energies favour large dipoles more than r²SCAN's do, so it probably exaggerates differences between layers. The slab's free faces can set its gap. The melt's height is fixed by an assumed volume for each oxide, which the added thickness mostly repeats.", "note": "This is one small glass. Its step scatters from glass to glass by 0.6 to 1.2 V, depending on the layer, so only the mean of many is a prediction. A state's shares are as the DFT code divides it among the atoms, and another division would give other shares.", "zero_of_the_shifts": "The blank only adds HfO₂ to HfO₂, which should shift nothing, yet its vacuum step lies 0.26 ± 0.05 V from that of the stack with no layer, for an unknown cause. So the zero of these shifts is unsure by about that much, and those from the blank were mostly more negative than the measured ones.", "threshold_shift_of_all_cells_V": {"mean": -1.595, "standard_error": 0.097, "cells": 127, "mean_from_the_stack_with_no_layer": -1.33}, "r2SCAN": {"vacuum_step_hafnia_less_silica_eV": -0.165, "slab_gap_eV": 3.952, "highest_filled_state_shares": {"Si": 0.0, "O": 0.95, "Hf": 0.05, "Na": 0.0}, "lowest_empty_state_shares": {"Si": 0.0, "O": 0.4, "Hf": 0.6, "Na": 0.0}, "threshold_shift_V": -2.14, "largest_force_left_eV_per_angstrom": 0.113, "dopants": {"Na": {"effective_coordination_number": 4.49, "oxygen_bond_angstrom": 2.349, "share_of_its_oxygens_on_Si": 0.77, "share_of_its_oxygens_on_Hf": 0.42}}, "Si_O_Si_bridges": 41, "oxygens_on_one_Si": 14, "O_O_bonds": 0}, "structure_from_the_learned_potentials": {"cell_angstrom": [10.5, 10.5, 28.0], "elements": "Si O Si Si Si O O Si O O Si O O O O O Si O Si O O O O Si O Si Si O O O O Si O O O Si Si Si O O O Si Si Si Si O Si O O O O O O Si O O Si O O O O O O O O O Si O O Si O O Hf Hf O O O O Hf O Hf O O O O O O O Hf O O O O Hf Hf O O O Hf Hf O O Hf Hf O O O Hf O O O O O O O Hf Hf O Hf O O O O O O O O Hf O Hf O Hf Hf O O Hf O Hf O Hf O Hf Hf O Na Na O Na O O Na Na O Na Na Na", "tags": "000101000001100001110101011000110100001110110110101011000011010011101011212221211122111211212222122122212211221122212211112211121211211221221111111111111111", "positions_angstrom": [[4.517, 4.554, 6.136], [3.075, 4.313, 6.829], [4.161, 9.939, 6.153], [8.244, 10.303, 15.859], [8.043, 7.101, 6.218], [4.271, 0.707, 10.197], [4.951, 3.144, 5.479], [3.866, 0.668, 8.634], [1.1, 3.578, 8.496], [8.564, 9.489, 8.584], [5.426, 1.963, 6.496], [9.368, 0.563, 10.544], [9.716, 2.034, 12.574], [9.339, 2.092, 8.224], [1.422, 2.11, 6.388], [8.844, 5.83, 5.622], [1.598, 0.598, 6.969], [6.093, 3.744, 13.756], [5.004, 1.044, 11.66], [7.702, 8.837, 10.877], [9.036, 8.365, 6.28], [5.072, 6.86, 12.475], [6.899, 2.22, 7.062], [8.81, 7.586, 15.401], [2.257, 0.732, 8.447], [5.79, 5.951, 11.304], [8.881, 9.569, 10.157], [7.51, 6.721, 7.716], [4.508, 1.939, 7.85], [8.569, 0.456, 6.327], [3.512, 8.296, 14.199], [10.406, 8.385, 12.006], [5.689, 4.797, 7.242], [4.111, 2.31, 12.358], [2.621, 10.382, 5.933], [6.006, 6.187, 8.015], [9.541, 4.578, 6.337], [8.461, 1.982, 6.842], [5.834, 6.264, 9.657], [5.155, 4.475, 11.339], [10.27, 8.602, 10.395], [9.264, 9.726, 7.117], [5.495, 3.266, 12.396], [4.319, 6.888, 13.97], [1.624, 3.633, 6.943], [1.369, 0.71, 11.655], [10.326, 0.662, 11.887], [5.227, 0.574, 5.681], [5.277, 8.945, 17.043], [0.638, 4.596, 6.078], [1.143, 3.912, 12.467], [5.017, 7.252, 7.294], [9.825, 9.771, 12.695], [8.528, 5.966, 12.867], [9.304, 4.631, 7.971], [4.519, 5.859, 5.144], [5.155, 7.275, 5.667], [0.322, 10.137, 7.162], [8.175, 6.465, 14.369], [7.35, 5.969, 11.748], [6.736, 7.377, 5.284], [3.034, 5.869, 13.882], [4.384, 8.617, 5.246], [4.37, 9.854, 7.792], [9.579, 7.022, 12.296], [9.868, 3.669, 10.441], [10.147, 3.522, 12.079], [8.979, 3.137, 5.821], [1.341, 8.113, 12.647], [10.008, 3.449, 8.856], [6.335, 2.038, 11.587], [9.071, 4.453, 12.871], [3.662, 2.886, 21.335], [2.17, 4.476, 18.329], [8.906, 1.476, 20.85], [3.664, 1.514, 22.81], [1.915, 4.004, 21.033], [0.244, 10.148, 19.192], [0.164, 2.89, 21.331], [6.977, 0.798, 15.956], [5.353, 9.794, 18.814], [10.313, 8.279, 15.27], [5.411, 1.476, 20.849], [3.66, 6.774, 22.78], [9.441, 0.655, 15.224], [2.057, 7.808, 16.63], [7.221, 8.799, 19.321], [1.918, 9.261, 21.021], [5.593, 4.582, 18.88], [7.824, 8.898, 15.068], [7.163, 4.335, 22.854], [2.5, 4.434, 16.409], [3.659, 4.332, 22.856], [0.166, 8.144, 21.302], [5.411, 5.482, 22.419], [8.911, 4.001, 21.039], [8.895, 9.621, 17.234], [3.669, 9.57, 22.84], [8.916, 0.22, 22.427], [1.597, 7.449, 14.537], [5.411, 4.002, 21.043], [0.165, 4.335, 22.848], [7.166, 8.141, 21.306], [3.984, 7.459, 17.226], [0.162, 6.774, 22.773], [5.408, 6.729, 20.827], [3.671, 3.387, 19.238], [10.385, 1.985, 16.434], [5.42, 9.259, 21.024], [1.915, 6.734, 20.823], [8.919, 6.931, 16.857], [7.072, 3.167, 19.311], [7.16, 1.516, 22.811], [0.167, 9.572, 22.84], [0.165, 1.515, 22.8], [8.634, 10.394, 19.156], [3.667, 8.142, 21.303], [7.16, 6.775, 22.782], [7.371, 2.349, 17.469], [1.345, 2.553, 18.058], [3.79, 0.559, 18.412], [0.224, 4.983, 18.668], [8.907, 6.731, 20.824], [7.17, 9.571, 22.845], [6.835, 0.682, 18.586], [1.125, 2.566, 15.044], [9.199, 1.573, 18.13], [1.914, 5.482, 22.412], [7.17, 5.742, 18.671], [7.16, 2.888, 21.336], [5.043, 6.656, 15.399], [9.141, 6.162, 18.725], [8.912, 5.482, 22.414], [1.199, 0.126, 16.945], [8.756, 3.197, 16.238], [5.418, 0.22, 22.428], [1.919, 1.478, 20.848], [1.771, 4.312, 14.476], [8.915, 9.259, 21.022], [1.918, 0.22, 22.425], [3.957, 5.754, 18.245], [1.895, 0.802, 18.773], [0.344, 8.852, 17.391], [3.854, 8.329, 19.115], [2.936, 9.622, 12.212], [8.463, 6.887, 9.868], [10.387, 7.758, 19.03], [6.624, 5.014, 15.545], [0.556, 5.777, 14.717], [5.12, 10.295, 12.597], [2.354, 2.594, 10.988], [8.008, 2.495, 14.13], [5.79, 3.607, 17.138], [7.268, 9.598, 12.794], [5.226, 9.8, 14.948], [3.903, 2.439, 16.785]]}, "structure_after_r2SCAN": {"cell_angstrom": [10.5, 10.5, 28.0], "elements": "Si O Si Si Si O O Si O O Si O O O O O Si O Si O O O O Si O Si Si O O O O Si O O O Si Si Si O O O Si Si Si Si O Si O O O O O O Si O O Si O O O O O O O O O Si O O Si O O Hf Hf O O O O Hf O Hf O O O O O O O Hf O O O O Hf Hf O O O Hf Hf O O Hf Hf O O O Hf O O O O O O O Hf Hf O Hf O O O O O O O O Hf O Hf O Hf Hf O O Hf O Hf O Hf O Hf Hf O Na Na O Na O O Na Na O Na Na Na", "tags": "000101000001100001110101011000110100001110110110101011000011010011101011212221211122111211212222122122212211221122212211112211121211211221221111111111111111", "positions_angstrom": [[4.517, 4.554, 6.136], [3.075, 4.313, 6.829], [4.161, 9.939, 6.153], [8.23, 9.996, 15.552], [8.043, 7.101, 6.218], [4.24, 0.686, 10.192], [4.951, 3.144, 5.479], [3.866, 0.668, 8.634], [1.1, 3.578, 8.496], [8.564, 9.489, 8.584], [5.426, 1.963, 6.496], [9.354, 0.277, 10.58], [9.799, 1.748, 12.499], [9.339, 2.092, 8.224], [1.422, 2.11, 6.388], [8.844, 5.83, 5.622], [1.598, 0.598, 6.969], [6.171, 3.674, 13.622], [4.964, 0.907, 11.679], [7.709, 8.477, 10.774], [9.036, 8.365, 6.28], [5.25, 6.666, 12.425], [6.899, 2.22, 7.062], [8.777, 7.297, 15.137], [2.257, 0.732, 8.447], [5.842, 5.729, 11.21], [8.87, 9.306, 10.137], [7.51, 6.721, 7.716], [4.508, 1.939, 7.85], [8.569, 0.456, 6.327], [3.551, 7.953, 14.094], [10.473, 8.033, 11.836], [5.689, 4.797, 7.242], [4.106, 2.177, 12.415], [2.621, 10.382, 5.933], [6.006, 6.187, 8.015], [9.541, 4.578, 6.337], [8.461, 1.982, 6.842], [5.781, 6.187, 9.623], [5.114, 4.294, 11.225], [10.264, 8.324, 10.24], [9.264, 9.726, 7.117], [5.489, 3.138, 12.333], [4.39, 6.56, 13.873], [1.624, 3.633, 6.943], [1.416, 0.392, 11.583], [10.375, 0.338, 11.862], [5.227, 0.574, 5.681], [5.213, 8.628, 16.788], [0.638, 4.596, 6.078], [1.208, 3.626, 12.276], [5.017, 7.252, 7.294], [9.938, 9.389, 12.592], [8.577, 5.626, 12.662], [9.304, 4.631, 7.971], [4.519, 5.859, 5.144], [5.155, 7.275, 5.667], [0.322, 10.137, 7.162], [8.132, 6.22, 14.082], [7.427, 5.577, 11.512], [6.736, 7.377, 5.284], [3.141, 5.526, 13.659], [4.384, 8.617, 5.246], [4.37, 9.854, 7.792], [9.668, 6.627, 12.048], [9.814, 3.555, 10.424], [10.192, 3.241, 12.017], [8.979, 3.137, 5.821], [1.422, 7.712, 12.419], [10.008, 3.449, 8.856], [6.304, 1.868, 11.578], [9.113, 4.13, 12.838], [3.598, 2.483, 21.024], [2.121, 4.14, 18.121], [8.841, 1.072, 20.538], [3.6, 1.111, 22.498], [1.851, 3.601, 20.722], [0.202, 9.787, 18.883], [0.099, 2.486, 21.019], [6.958, 0.487, 15.641], [5.312, 9.462, 18.557], [10.312, 7.896, 14.994], [5.347, 1.072, 20.538], [3.596, 6.37, 22.469], [9.44, 0.352, 14.955], [2.021, 7.431, 16.401], [7.167, 8.424, 19.011], [1.853, 8.857, 20.71], [5.531, 4.206, 18.591], [7.818, 8.602, 14.761], [7.099, 3.931, 22.542], [2.508, 4.085, 16.21], [3.595, 3.928, 22.544], [0.102, 7.741, 20.99], [5.347, 5.079, 22.108], [8.847, 3.598, 20.727], [8.868, 9.261, 16.912], [3.604, 9.167, 22.528], [8.851, -0.184, 22.116], [1.62, 7.065, 14.333], [5.346, 3.599, 20.732], [0.101, 3.931, 22.537], [7.101, 7.737, 20.994], [3.95, 7.115, 17.001], [0.098, 6.371, 22.462], [5.344, 6.326, 20.516], [3.617, 2.992, 18.936], [10.34, 1.713, 16.171], [5.356, 8.855, 20.713], [1.851, 6.33, 20.512], [8.829, 6.564, 16.551], [7.026, 2.797, 19.015], [7.096, 1.113, 22.499], [0.103, 9.168, 22.528], [0.1, 1.112, 22.489], [8.59, 10.007, 18.846], [3.603, 7.738, 20.992], [7.096, 6.371, 22.47], [7.326, 2.004, 17.18], [1.27, 2.211, 17.807], [3.75, 0.217, 18.127], [0.148, 4.624, 18.38], [8.843, 6.327, 20.513], [7.105, 9.168, 22.533], [6.798, 0.313, 18.269], [1.145, 2.232, 14.8], [9.151, 1.195, 17.814], [1.85, 5.079, 22.101], [7.1, 5.368, 18.33], [7.096, 2.484, 21.025], [5.085, 6.282, 15.291], [9.069, 5.799, 18.418], [8.848, 5.078, 22.103], [1.201, -0.24, 16.648], [8.72, 2.907, 15.971], [5.354, -0.184, 22.117], [1.854, 1.074, 20.536], [1.896, 3.943, 14.278], [8.851, 8.856, 20.711], [1.854, -0.183, 22.114], [3.891, 5.41, 18.044], [1.849, 0.449, 18.463], [0.324, 8.513, 17.111], [3.781, 7.992, 18.842], [2.936, 9.316, 12.146], [8.663, 6.554, 9.754], [10.301, 7.404, 18.725], [6.809, 4.777, 15.496], [0.638, 5.38, 14.496], [5.028, 10.101, 12.531], [2.361, 2.274, 10.897], [7.937, 2.164, 13.864], [5.736, 3.239, 16.849], [6.776, 8.703, 12.649], [5.03, 9.715, 14.853], [3.836, 2.093, 16.624]]}, "run_times": ["melt and quench of 2 cells with the learned potential PET-MAD, 64 runs (156 atoms): 2,113 to 5,849 s each on 4 vCPUs (AMD EPYC, Intel Xeon).", "r²SCAN relaxation, 127 runs (156 atoms): 108 to 734 s each on 16 vCPUs (AMD EPYC, Intel Xeon).", "HSE06 single point, 4 runs (156 atoms): 373 to 751 s each on 16 vCPUs (AMD EPYC, Intel Xeon)."]}